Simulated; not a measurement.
{"formula": "LaRhPdSn2", "space_group": "P4/nmm", "property": "Bader charges", "method": {"name": "r²SCAN, with Bader's analysis of the density", "program": "our DFT code", "known_error": "In our tests on over 100 crystals, our DFT code's and VASP's mean charges of an element differed by 0.01 e in the median, and by about 0.3 e at most, in perchlorates, where our DFT code's match a calculation with all the electrons."}, "notes": ["A Bader charge is not an oxidation state: in a salt it's usually smaller, and in an alloy it also counts how the atoms share the space.", "Our own script averages the atoms' charges, and gives any maximum of the density on a bond between two like atoms of a non-metal or metalloid to those atoms.", "Electrons between the atoms, as in an electride, count as an atom's unless the density has a maximum there.", "The values leave out spin–orbit coupling."], "caution": "The crystal's structure or ground state is in some doubt; see the notes after the results.", "values": {"mean_charges_e": {"La": 1.61, "Rh": -0.83, "Pd": -1.08, "Sn": 0.15}, "mean_basin_volumes_Å3": {"La": 23.0, "Rh": 21.7, "Pd": 23.0, "Sn": 21.7}}, "structure": {"origin_choice": 2, "cell": {"a": 4.497, "c": 10.988}, "sites": [["La", "2c", 0.25, 0.25, 0.2439], ["Rh", "2a", 0.75, 0.25, 0], ["Pd", "2c", 0.25, 0.25, 0.6363], ["Sn", "2b", 0.75, 0.25, 0.5], ["Sn", "2c", 0.25, 0.25, 0.8755]], "relaxed_in": "r²SCAN", "starting_structure": "a calculated one from the Open Quantum Materials Database"}, "ground_state": {"method": "r²SCAN", "program": "our DFT code", "energy_above_hull_meV_per_atom": 9, "magnetic_order": "none"}, "notes_on_the_results": {"notes": ["The remaining notes are on the crystal's structure and ground state.", "The crystal lies 9 meV per atom above another structure of this formula, one from OQMD in space group P2_1/m."]}, "run_times": {"this_property": ["Our DFT code, r²SCAN single point with Bader charges (10 atoms, 384 k-points): 59 s on 4 vCPUs (Intel Xeon)."]}}